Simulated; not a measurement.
{"formula": "C24H22O12P4Rb2", "space_group": "P-1", "property": "electric field gradients and quadrupole couplings", "method": {"name": "r²SCAN+rVV10", "program": "dft", "known_error": "In our tests on 74 crystals, 83 quadrupole couplings of various elements lay typically 10% from the measured ones, and within 25% four times in five, though small ones can be far off."}, "notes": ["The gradients are for atoms at rest. Vzz is the tensor's principal value of largest size. A coupling is the size of eQVzz/h, for the isotope's tabulated quadrupole moment Q (Stone, IAEA, INDC(NDS)-0833, 2021). A site's number counts its element's sites in the structure's order.", "Our tests had no ²H. Where water or a CH₃, NH₃ or NH₄ group turns, a measured coupling is an average, and can be far smaller.", "The remaining notes are on the crystal's structure and ground state.", "The gap in r²SCAN+rVV10 is typically 20 to 30% too narrow, by our tests."], "caution": "Some of these results are doubtful; see the notes after them.", "values": {"sites": {"Rb": {"Vzz_1e21_V_per_m2": 2.75, "asymmetry": 0.25, "Vzz_axis": "at 78° to its shortest bond (to O)", "isotope": "87Rb", "quadrupole_coupling_size_MHz": 8.86, "highest_NQR_line_MHz": 4.48}, "H1": {"Vzz_1e21_V_per_m2": 1.54, "asymmetry": 0.13, "isotope": "2H", "quadrupole_coupling_size_MHz": 0.107, "highest_NQR_line_MHz": 0.084}, "H2": {"Vzz_1e21_V_per_m2": 2.83, "asymmetry": 0.06, "isotope": "2H", "quadrupole_coupling_size_MHz": 0.196, "highest_NQR_line_MHz": 0.15}, "H3": {"Vzz_1e21_V_per_m2": 2.79, "asymmetry": 0.08, "isotope": "2H", "quadrupole_coupling_size_MHz": 0.193, "highest_NQR_line_MHz": 0.149}, "H4": {"Vzz_1e21_V_per_m2": 2.9, "asymmetry": 0.07, "isotope": "2H", "quadrupole_coupling_size_MHz": 0.2, "highest_NQR_line_MHz": 0.154}, "H5": {"Vzz_1e21_V_per_m2": 2.88, "asymmetry": 0.08, "isotope": "2H", "quadrupole_coupling_size_MHz": 0.199, "highest_NQR_line_MHz": 0.153}, "H6": {"Vzz_1e21_V_per_m2": 2.89, "asymmetry": 0.07, "isotope": "2H", "quadrupole_coupling_size_MHz": 0.2, "highest_NQR_line_MHz": 0.153}, "H7": {"Vzz_1e21_V_per_m2": 2.81, "asymmetry": 0.08, "isotope": "2H", "quadrupole_coupling_size_MHz": 0.194, "highest_NQR_line_MHz": 0.149}, "H8": {"Vzz_1e21_V_per_m2": 2.89, "asymmetry": 0.08, "isotope": "2H", "quadrupole_coupling_size_MHz": 0.2, "highest_NQR_line_MHz": 0.154}, "H9": {"Vzz_1e21_V_per_m2": 2.22, "asymmetry": 0.14, "isotope": "2H", "quadrupole_coupling_size_MHz": 0.153, "highest_NQR_line_MHz": 0.12}, "H10": {"Vzz_1e21_V_per_m2": 2.82, "asymmetry": 0.05, "isotope": "2H", "quadrupole_coupling_size_MHz": 0.195, "highest_NQR_line_MHz": 0.148}, "H11": {"Vzz_1e21_V_per_m2": 0.95, "asymmetry": 0.15, "isotope": "2H", "quadrupole_coupling_size_MHz": 0.065, "highest_NQR_line_MHz": 0.051}, "C1": {"Vzz_1e21_V_per_m2": 3.31, "asymmetry": 0.08}, "C2": {"Vzz_1e21_V_per_m2": 2.84, "asymmetry": 0.38}, "C3": {"Vzz_1e21_V_per_m2": 2.85, "asymmetry": 0.13}, "C4": {"Vzz_1e21_V_per_m2": 2.48, "asymmetry": 0.21}, "C5": {"Vzz_1e21_V_per_m2": 3.29, "asymmetry": 0.08}, "C6": {"Vzz_1e21_V_per_m2": 2.84, "asymmetry": 0.12}, "C7": {"Vzz_1e21_V_per_m2": 2.83, "asymmetry": 0.1}, "C8": {"Vzz_1e21_V_per_m2": 3.34, "asymmetry": 0.08}, "C9": {"Vzz_1e21_V_per_m2": 2.37, "asymmetry": 0.28}, "C10": {"Vzz_1e21_V_per_m2": 2.94, "asymmetry": 0.1}, "C11": {"Vzz_1e21_V_per_m2": 3.36, "asymmetry": 0.09}, "C12": {"Vzz_1e21_V_per_m2": 2.88, "asymmetry": 0.38}, "P1": {"Vzz_1e21_V_per_m2": 3.7, "asymmetry": 0.23}, "P2": {"Vzz_1e21_V_per_m2": 3.22, "asymmetry": 0.79}, "O1": {"Vzz_1e21_V_per_m2": 10.2, "asymmetry": 0.67, "isotope": "17O", "quadrupole_coupling_size_MHz": 6.34, "highest_NQR_line_MHz": 1.77}, "O2": {"Vzz_1e21_V_per_m2": 7.98, "asymmetry": 0.23, "isotope": "17O", "quadrupole_coupling_size_MHz": 4.94, "highest_NQR_line_MHz": 1.47}, "O3": {"Vzz_1e21_V_per_m2": 10.6, "asymmetry": 0.84, "isotope": "17O", "quadrupole_coupling_size_MHz": 6.57, "highest_NQR_line_MHz": 1.78}, "O4": {"Vzz_1e21_V_per_m2": 7.88, "asymmetry": 0.25, "isotope": "17O", "quadrupole_coupling_size_MHz": 4.88, "highest_NQR_line_MHz": 1.45}, "O5": {"Vzz_1e21_V_per_m2": 9.39, "asymmetry": 0.66, "isotope": "17O", "quadrupole_coupling_size_MHz": 5.81, "highest_NQR_line_MHz": 1.63}, "O6": {"Vzz_1e21_V_per_m2": 7.95, "asymmetry": 0.38, "isotope": "17O", "quadrupole_coupling_size_MHz": 4.92, "highest_NQR_line_MHz": 1.44}}}, "structure": {"cell": {"a": 5.887, "b": 7.544, "c": 15.11, "alpha": 102.46, "beta": 93.81, "gamma": 93.28}, "sites": [["Rb", "2i", 0.2193, 0.2278, 0.486], ["H", "2i", -0.0378, 0.5402, 0.3561], ["H", "2i", 0.033, 0.4721, 0.1792], ["H", "2i", 0.1136, 0.0267, 0.2672], ["H", "2i", 0.1346, 0.3814, 0.0238], ["H", "2i", 0.2407, 0.928, 0.1169], ["H", "2i", 0.217, 0.3092, 0.9004], ["H", "2i", 0.3173, 0.2232, 0.7457], ["H", "2i", 0.3451, 0.8558, 0.9972], ["H", "2i", 0.4045, 1.0085, 0.617], ["H", "2i", 0.4738, 0.7607, 0.8453], ["H", "2i", 0.4318, 0.4341, 0.3628], ["C", "2i", 0.0108, 0.0518, 0.2094], ["C", "2i", 0.04, 0.9717, 0.954], ["C", "2i", 0.0838, 0.9964, 0.1231], ["C", "2i", 0.1905, 0.8595, 0.778], ["C", "2i", 0.198, 0.5203, 0.162], ["C", "2i", 0.2423, 0.8834, 0.9403], ["C", "2i", 0.2568, 0.4692, 0.0731], ["C", "2i", 0.3167, 0.8285, 0.854], ["C", "2i", 0.349, 0.6324, 0.2287], ["C", "2i", 0.3821, 0.3595, 0.8848], ["C", "2i", 0.4397, 0.3087, 0.796], ["C", "2i", 0.4682, 0.5277, 0.0474], ["P", "2i", 0.2769, 0.775, 0.6661], ["P", "2i", 0.2819, 0.6985, 0.3447], ["O", "2i", 0.0179, 0.668, 0.3453], ["O", "2i", 0.1094, 0.6207, 0.6162], ["O", "2i", 0.2536, 0.9331, 0.6128], ["O", "2i", 0.3617, 0.8934, 0.3849], ["O", "2i", 0.3981, 0.5716, 0.3993], ["O", "2i", 0.4752, 0.2681, 0.3258]], "relaxed_in": "r²SCAN+rVV10", "starting_structure": "a measured one from the Crystallography Open Database"}, "ground_state": {"method": "r²SCAN+rVV10", "program": "dft", "energy_above_hull_meV_per_atom": 110, "magnetic_order": "none"}, "notes_on_the_results": {"notes": ["Where the asymmetry is near 1, Vzz's sign and axis say little."]}, "run_times": {"this_property": ["r²SCAN+rVV10 single point with electric field gradients (64 atoms, 60 k-points): 33 s on 16 vCPUs (AMD EPYC)."]}}